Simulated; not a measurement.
{"formula": "PdV3O9", "space_group": "C2/c", "property": "effective masses", "method": {"name": "r²SCAN without spin–orbit coupling or phonons, as the bare bands' conductivity masses, averaged over each edge's carriers at 300 K", "program": "The DFT code and BoltzTraP2 26.3.1", "known_error": "We have no test on magnets or on bands as narrow as its holes', whose masses depend strongly on the functional, and whose real carriers often hop as small polarons."}, "notes": ["A carrier's mass is the harmonic mean over directions.", "The distance to the next band is the least at one k-point, among the states within 0.1 eV of the edge.", "The moments are held in their order, which a real crystal may have lost at 300 K. Another order, even of nearly the same energy, can halve or double a heavy mass.", "The remaining notes are on the crystal's structure and ground state.", "r²SCAN can choose the wrong magnetic order, or give one to a crystal that really has none."], "caution": "Some of these results are doubtful; see the notes after them.", "values": {"electron_mass_mₑ": 1.5, "electron_masses_by_direction_mₑ": {"at 12° from [10−1]": 1.1, "along b": 1.3, "at 11° from [101]": 3.2}, "electron_density_of_states_mass_mₑ": 1.5, "effective_density_of_conduction_states_at_300_K_per_cm3": 4.7e+19, "distance_to_the_next_conduction_band_of_its_spin_eV": 0.06, "hole_mass_mₑ": 4.0, "hole_masses_by_direction_mₑ": {"at 2° from c": 2.4, "along b": 3.6, "at 2° from the normal to the bc plane": 17}, "hole_density_of_states_mass_mₑ": 3.9, "effective_density_of_valence_states_at_300_K_per_cm3": 1.9e+20, "distance_to_the_next_valence_band_of_its_spin_eV": 0.17}, "structure": {"cell": {"a": 13.896, "b": 7.063, "c": 9.958, "beta": 125.1}, "sites": [["Pd", "4c", 0.25, 0.25, 0], ["V", "4e", 0, 0.4849, 0.25], ["V", "8f", 0.1191, 0.1125, 0.1762], ["O", "4a", 0, 0, 0], ["O", "8f", 0.0705, 0.34, 0.1895], ["O", "8f", 0.0981, 0.3818, 0.9106], ["O", "8f", 0.1572, 0.0107, 0.8387], ["O", "8f", 0.238, 0.1303, 0.1708]], "relaxed_in": "r²SCAN", "starting_structure": "a calculated one from the Alexandria database"}, "ground_state": {"method": "r²SCAN", "program": "dft", "energy_above_hull_meV_per_atom": 41, "magnetic_order": "antiferromagnetic"}, "notes_on_the_results": {"notes": ["The gap of these bands, 0.51 eV, is well under HSE06's, 1.62, but HSE06 can overstate the gaps of such compounds, so either may be the nearer.", "The real crystal may be a metal, without these band edges.", "The magnetic cell is twice as large as the crystal's primitive cell. That folds the bands, so the next band can be the same one, brought from another wavevector.", "The remaining notes are on the crystal's structure and ground state.", "Without a U, the gap in r²SCAN of a compound with moments on an open d shell can be several times too narrow."]}, "run_times": {"this_property": ["r²SCAN single point with band energies, 8 runs (52 atoms, 64 k-points, spin-polarised): from 79 s (bands at 25 k-points) to 4.3 min (bands at 160 k-points) on 16 vCPUs, summing to 27 min.", "BoltzTraP2, band interpolation and Boltzmann transport (52 atoms, 12 bands, 468 irreducible k-points): 12 s on 4 vCPUs (AMD EPYC).", "Together these used 7.2 vCPU-hours."]}}